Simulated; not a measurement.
{"formula": "CoCrF5", "space_group": "Immm", "property": "surface energy and band edges", "of": {"face": "(0 0 1)", "termination": "half a plane of F, with CoCrF3 at 1.91 Å beneath it as cut"}, "method": {"name": "r²SCAN+U (U = 2.3 eV on Co and 1 eV on Cr) on a slab", "program": "dft"}, "notes": ["The cut leaves half of one plane on each side, and a face that ends in a whole plane can have very different values.", "The cut breaks 4.3 Co–F (1.92 Å) and 4.3 Cr–F (1.90 Å) bonds per nm², for the two new faces together.", "In the slab's middle, the orbitals that have a U started from the crystal's own filling. Near its faces they went on from a thinner slab's, which had started from that too. The free atoms were slightly shaken. The outer ions' other fillings weren't searched, and one may lie lower.", "The slab is bare and stoichiometric. A learned potential (PET-OMat) chose its cut and starting positions, from which r²SCAN+U relaxed it, with its middle held.", "The remaining notes are on the crystal's structure and ground state.", "In our tests on five chlorides and bromides, the gap in r²SCAN with a U was up to 1.5 eV too narrow. We have tested no fluoride, whose gap may be several eV too narrow.", "r²SCAN+U can choose the wrong magnetic order, or give one to a crystal that really has none."], "caution": "Some of these results are doubtful; see the notes after them.", "values": {"surface_energy_J_per_m2": null, "ionisation_energy_eV": null, "electron_affinity_eV": null}, "structure": {"cell": {"a": 3.707, "b": 6.271, "c": 7.643}, "sites": [["Co", "2a", 0, 0, 0], ["Cr", "2c", 0.5, 0.5, 0], ["F", "2d", 0.5, 0, 0.5], ["F", "4h", 0, 0.306, 0.5], ["F", "4i", 0, 0, 0.2513]], "relaxed_in": "r²SCAN+U (U = 2.3 eV on Co and 1 eV on Cr)", "starting_structure": "a calculated one from the Alexandria database", "slab": {"atoms": 70, "thickness_A": 19.1, "surface_cell": {"a": 7.28, "b": 7.29, "gamma": 61.2}}}, "ground_state": {"method": "r²SCAN+U", "program": "dft", "energy_above_hull_meV_per_atom": 68, "magnetic_order": "antiferromagnetic"}, "notes_on_the_results": {"notes": ["The slab, or the cell that it's set against, may not have kept the crystal's state of spins and orbitals. More than 3.5 Å below the face, neighbouring atoms move 0.7 Å against each other as the slab relaxes, so it may no longer be a piece of this crystal. So its figures are unreliable, and none is given as a value.", "The remaining notes are on the crystal's structure and ground state.", "Another structure of this formula, one built by analogy in space group C2/c, lies 7 meV per atom below the crystal."], "on_the_method": {"known_error": "None applies, since it gives no value."}}, "run_times": {"this_property": ["The learned potential PET-OMat, first guess at the structure, which DFT may not use (14 atoms): 11 s on 4 vCPUs (AMD EPYC).", "The learned potential PET-OMat, screening and relaxations of candidate slabs, 5 runs: from 96 s (at most 96 atoms, 1 face) to 11 min (at most 96 atoms, 12 faces) on 16 vCPUs (AMD EPYC), summing to 22 min.", "r²SCAN+U relaxation in a fixed cell, 10 runs (spin-polarised): from 52 s (14 atoms, 64 k-points, 7 steps) to 28 min (70 atoms, 9 k-points, cell with vacuum, 24 steps) on 16 vCPUs (Intel Xeon), summing to 1.9 h.", "r²SCAN+U single point, 3 runs (14 atoms, spin-polarised): from 20 s (63 k-points) to 25 s (64 k-points) on 4 vCPUs (Intel Xeon), summing to 67 s.", "r²SCAN+U single point, 12 runs (spin-polarised): from 69 s (56 atoms, 9 k-points, cell with vacuum) to 41 min (84 atoms, 66 k-points, cell with vacuum) on 16 vCPUs (Intel Xeon), summing to 77 min.", "r²SCAN+U single point (84 atoms, 66 k-points, spin-polarised, cell with vacuum): 27 min on 32 vCPUs (Intel Xeon).", "r²SCAN+U single point with band energies, 3 runs (9 k-points, bands at 20 k-points, spin-polarised, cell with vacuum): from 5.1 min (70 atoms) to 6.2 min (84 atoms) on 16 vCPUs (Intel Xeon), summing to 17 min.", "r²SCAN+U single point with band energies (14 atoms, 45 k-points, bands at 1 k-point, spin-polarised): 14 s on 4 vCPUs (Intel Xeon).", "HSE06 single point with band energies (14 atoms, 45 k-points, bands at 4 k-points, spin-polarised): 40 s on 16 vCPUs (Intel Xeon).", "HSE06 single point, with its SCF unconverged (56 atoms, 4 k-points, spin-polarised, cell with vacuum): 7.4 min on 16 vCPUs (AMD EPYC).", "HSE06 single point (56 atoms, 4 k-points, spin-polarised, cell with vacuum): 3.0 h on 16 vCPUs (Intel Xeon).", "Together these used 125 vCPU-hours.", "These runs were for 6 cuts of its faces together."]}}